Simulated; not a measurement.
{"formula": "SiC", "space_group": "R3m", "property": "core-level binding energy in X-ray photoemission", "of": {"line": "Si 2p3/2"}, "method": {"name": "HSE06 without the valence electrons' spin–orbit coupling, with a core electron taken out of one atom in a supercell of 90 atoms, and the valence electrons relaxed (ΔSCF)", "program": "dft", "known_error": "In our tests without moments, this calculation in HSE06 missed 25 measured lines of B to Ti by 0.45 eV on average, mostly on the low side."}, "notes": ["The hole leaves the supercell charged. The DFT code adds 0.30 eV for its periodic images, with the electrons' permittivity of 6.5 to 6.8 that it gives in r²SCAN.", "Counted from the valence band's top, an energy tells as much of that top as of the atom's charge, and a spectrum that is counted from the Fermi level would lie higher.", "The sites of Si are numbered as the structure lists them, and a value without a site is the mean over its atoms.", "The energies are the calculation's own, with no measured line to set their scale. In the supercell, the DFT code's search for a lower state of the electrons was off. Satellites, vibrations and surfaces are left out.", "The remaining notes are on the crystal's structure and ground state.", "The gap in r²SCAN is typically 20 to 30% too narrow, by our tests."], "values": {"binding_energy_from_the_valence_band_top_eV": 98.83, "binding_energy_from_the_valence_band_top_by_site_eV": {"Si1": 98.81, "Si2": 98.82, "Si3": 98.79, "Si4": 98.85, "Si5": 98.87}, "counted_from": "the valence band's top"}, "structure": {"cell": {"a": 3.078, "c": 37.775}, "sites": [["Si", "3a", 0, 0, 0], ["Si", "3a", 0, 0, 0.1334], ["Si", "3a", 0, 0, 0.2668], ["Si", "3a", 0, 0, 0.5334], ["Si", "3a", 0, 0, 0.7334], ["C", "3a", 0, 0, 0.05], ["C", "3a", 0, 0, 0.1833], ["C", "3a", 0, 0, 0.3167], ["C", "3a", 0, 0, 0.5835], ["C", "3a", 0, 0, 0.7835]], "relaxed_in": "r²SCAN", "starting_structure": "a calculated one from the Materials Project"}, "ground_state": {"method": "r²SCAN", "program": "dft", "energy_above_hull_meV_per_atom": 0, "magnetic_order": "none"}, "notes_on_the_results": {"notes": ["The same calculation in plain r²SCAN gives a mean of 100.93 eV. Part of that difference is the core's own, and alike in all of the element's crystals."]}, "run_times": {"this_property": ["HSE06 single point (10 atoms, 64 k-points): 7 s on 16 vCPUs (Intel Xeon).", "r²SCAN DFPT permittivity and Born charges with their ground state (10 atoms, 200 k-points, further k-points of its own for the field's response): 6 s on 16 vCPUs (AMD EPYC).", "pydefect, image-charge correction: 2 s on 4 vCPUs (AMD EPYC).", "HSE06 ΔSCF core-level binding energy from a ground state and a spin-polarised core-hole run, 5 runs (90 atoms, 9 k-points): 7.5 to 14 min each on 32 vCPUs (AMD EPYC), summing to 55 min.", "r²SCAN single point (10 atoms, 81 k-points): 4 s on 4 vCPUs (AMD EPYC).", "r²SCAN ΔSCF core-level binding energy from a ground state and a spin-polarised core-hole run, 5 runs (90 atoms, 9 k-points): 37 to 84 s each on 16 vCPUs, summing to 4.4 min.", "Together these used 31 vCPU-hours."]}}